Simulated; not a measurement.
{"formula": "Ta9O21(PO4)", "space_group": "I-4", "property": "orbital make-up of the electronic states", "method": {"name": "r²SCAN, with Löwdin's projections of the states", "program": "our DFT code", "known_error": "In our tests on 61 crystals, our DFT code and VASP agreed within 0.05 eV on a centre and 1 point on a share nine times in ten, but another choice of orbitals often changes a share by 10 to 60% of itself, and typically moves a centre by 0.1 eV, or by 0.3 for an early metal's d and 0.7 for a metal's p."}, "notes": ["Our DFT code projects the states on free atoms' orbitals, made orthogonal by Löwdin's method, and our own script averages over energy, so counts and shares are approximate.", "A shell's centre is the mean energy of the middle 80% of its filled states, over all its element's atoms, and its marks are the means around their 10% and 90% points. Its count includes its share of the bonds, so a formally empty shell has one too.", "What a shell has below the lowest energy that is counted, as in the 2s bands of N, O and F, is left out, so its count can be short.", "Energies are from the valence-band top, and states are counted down to −12 eV. A shell may have gaps between its marks, so its centre is a mean and needn't be a level. Weight in a distant band can pull a mark far out, and the centre too.", "The shares of the highest filled and the lowest empty state are means over any states that are degenerate with them. Those within 0.3 eV can differ, since a flatter band nearby can outweigh that state.", "The rest of the states lies in shells that aren't named, such as most elements' outer s, or in no orbital, as between the atoms. Most metals' empty p shells aren't projected on, so their neighbours' counts and shares take in part of that weight.", "These states are calculated without spin–orbit coupling, which would split Ta 5d.", "The remaining notes are on the crystal's structure and ground state.", "In a wide-gap oxide of Ti, V, Nb, Ta, Mo or W, the gap in r²SCAN is typically 0 to 15% below the measured edge of absorption, by our tests."], "structure": {"cell": {"a": 15.613, "c": 3.832}, "sites": [["Ta", "2a", 0, 0, 0], ["Ta", "8g", 0.1067, 0.2198, 0.9915], ["Ta", "8g", 0.1151, 0.6724, 0.0025], ["P", "2c", 0, 0.5, 0.25], ["O", "2b", 0, 0, 0.5], ["O", "8g", 0.0097, 0.7211, 0.9921], ["O", "8g", 0.0525, 0.4359, 0.468], ["O", "8g", 0.054, 0.1154, 0.9969], ["O", "8g", 0.1135, 0.2531, 0.4904], ["O", "8g", 0.1446, 0.6556, 0.5109], ["O", "8g", 0.1757, 0.78, 0.0175]], "relaxed_in": "r²SCAN", "starting_structure": "a calculated one from the Materials Project"}, "values": {"filled_shells": {"Ta 5d": {"electrons_per_atom": 2.3, "centre_eV": -3.85, "lower_mark_eV": -5.6, "upper_mark_eV": -1.9}, "P 3p": {"electrons_per_atom": 1.0, "centre_eV": -5.36, "lower_mark_eV": -6.3, "upper_mark_eV": -2.4}, "O 2p": {"electrons_per_atom": 4.9, "centre_eV": -2.61, "lower_mark_eV": -5.3, "upper_mark_eV": -0.6}}, "shares_within_0.3_eV_of_the_valence_band_top_percent": {"O 2p": 99, "the rest": 1}, "shares_within_0.3_eV_of_the_conduction_band_bottom_percent": {"Ta 5d": 93, "O 2p": 5, "the rest": 1}, "shares_of_the_highest_filled_state_percent": {"O 2p": 99, "the rest": 1}, "shares_of_the_lowest_empty_state_percent": {"Ta 5d": 95, "O 2p": 3, "the rest": 1}}, "ground_state": {"method": "r²SCAN", "program": "our DFT code", "energy_above_hull_meV_per_atom": 0, "magnetic_order": "none"}, "run_times": {"this_property": ["Our DFT code, r²SCAN single point with density of states (35 atoms, 7×7×7 k-mesh, 15×15×15 k-mesh for the density of states): 21 min on 16 vCPUs (AMD EPYC)."]}}